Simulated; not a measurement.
{"formula": "LaRhSn3", "space_group": "P2/m", "property": "Bader charges", "method": {"name": "r²SCAN, with Bader's analysis of the density", "program": "our DFT code", "known_error": "In our tests on over 100 crystals, our DFT code's and VASP's mean charges of an element differed by 0.01 e in the median, and by about 0.3 e at most, in perchlorates, where our DFT code's match a calculation with all the electrons."}, "notes": ["Sites are numbered by element in the order of the structure's list, and are given only where an element's atoms differ by 0.05 e or more.", "A Bader charge is not an oxidation state: in a salt it's usually smaller, and in an alloy it also counts how the atoms share the space.", "Our own script averages the atoms' charges, and gives any maximum of the density on a bond between two like atoms of a non-metal or metalloid to those atoms.", "Electrons between the atoms, as in an electride, count as an atom's unless the density has a maximum there.", "The values leave out spin–orbit coupling."], "caution": "The crystal's structure or ground state is in some doubt; see the notes after the results.", "values": {"mean_charges_e": {"La": 1.53, "Rh": -1.12, "Sn": -0.14}, "charges_of_unlike_sites_e": {"Sn1": 0.12, "Sn2": 0.09, "Sn3": -0.62}, "mean_basin_volumes_Å3": {"La": 24.1, "Rh": 23.0, "Sn": 27.1}}, "structure": {"cell": {"a": 4.585, "b": 4.542, "c": 12.545, "beta": 100.51}, "sites": [["La", "2m", 0.1675, 0, 0.3337], ["Rh", "2n", 0.39, 0.5, 0.7772], ["Sn", "2m", 0.4415, 0, 0.8846], ["Sn", "2n", 0.0573, 0.5, 0.1164], ["Sn", "2n", 0.2846, 0.5, 0.5695]], "relaxed_in": "r²SCAN", "starting_structure": "a calculated one from the Alexandria database"}, "ground_state": {"method": "r²SCAN", "program": "our DFT code", "energy_above_hull_meV_per_atom": 26, "magnetic_order": "none"}, "notes_on_the_results": {"notes": ["The remaining notes are on the crystal's structure and ground state.", "The crystal's structure is within 0.1 Å of space group Cmmm.", "Another structure of this formula, one built by analogy with a form of LaRhGe₃, in space group I4mm, lies 20 meV per atom below the crystal."]}, "run_times": {"this_property": ["Our DFT code, r²SCAN single point with Bader charges (10 atoms, 336 k-points): 32 s on 16 vCPUs (Intel Xeon)."]}}